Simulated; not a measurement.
{"formula": "GaAl2Te3", "space_group": "C2/m", "property": "dielectric response", "method": {"name": "r²SCAN perturbation theory for the field, and r²SCAN+rVV10 finite displacements for the vibrations, at 0 K", "program": "dft", "known_error": "In our tests against measurements, in r²SCAN, electronic permittivities of main-group and closed-shell compounds were typically 4% too high (65 crystals), and static ones under 20 were 4% off (85, mostly measured at room temperature)."}, "notes": ["The indices and the reflectance, at normal incidence, hold well below the gap and above the vibrations, and the polarisability is by Clausius and Mossotti's relation. A single permittivity is a mean over directions, and the single index and the reflectance follow from the mean electronic permittivity. The principal indices are listed lowest first, and the birefringence is their spread.", "Tensors have x along a and y in the plane of a and b, and a Born tensor is that of the atom at its site's listed position, with a row for each direction of the field. An element's sites are numbered in the structure's order.", "The listed frequencies are harmonic, at Γ and transverse, with each degenerate set given once. Stability away from Γ wasn't calculated.", "The values leave out spin–orbit coupling.", "The remaining notes are on the crystal's structure and ground state.", "The gap in r²SCAN+rVV10 is typically 20 to 30% too narrow, by our tests."], "structure": {"cell": {"a": 17.849, "b": 4.083, "c": 10.626, "beta": 105.17}, "sites": [["Ga", "4i", 0.2403, 0, 0.3103], ["Al", "4i", 0.1356, 0, 0.4232], ["Al", "4i", 0.4342, 0, 0.9159], ["Te", "4i", 0.1576, 0, 0.0587], ["Te", "4i", 0.1606, 0, 0.6785], ["Te", "4i", 0.4577, 0, 0.6734]], "relaxed_in": "r²SCAN+rVV10", "starting_structure": "a calculated one from the Open Quantum Materials Database"}, "values": {"static_permittivity": 9.22, "electronic_permittivity": 7.47, "ionic_permittivity": 1.75, "refractive_index": 2.73, "principal_refractive_indices": [2.517, 2.808, 2.86], "birefringence": 0.343, "reflectance_below_the_gap": 0.215, "electronic_polarisability_Å3_per_formula_unit": 30.5, "static_permittivity_tensor": [[7.54, 0, 1.56], [0, 10.7, 0], [1.56, 0, 9.39]], "electronic_permittivity_tensor": [[6.77, 0, 0.7], [0, 8.18, 0], [0.7, 0, 7.45]], "born_charges_e": [{"site": "Ga", "mean": 1.51, "tensor": [[0.97, 0, 0.65], [0, 2.26, 0], [0.67, 0, 1.3]]}, {"site": "Al1", "mean": 1.72, "tensor": [[0.96, 0, 0.52], [0, 2.11, 0], [0.29, 0, 2.09]]}, {"site": "Al2", "mean": 1.57, "tensor": [[1.12, 0, 0.31], [0, 1.98, 0], [0.4, 0, 1.62]]}, {"site": "Te1", "mean": -1.66, "tensor": [[-1.2, 0, -0.55], [0, -1.99, 0], [-0.89, 0, -1.79]]}, {"site": "Te2", "mean": -1.54, "tensor": [[-0.96, 0, -0.43], [0, -2.23, 0], [-0.36, 0, -1.41]]}, {"site": "Te3", "mean": -1.61, "tensor": [[-0.89, 0, -0.5], [0, -2.13, 0], [-0.11, 0, -1.81]]}], "infrared_active_frequencies_cm-1": [46, 56, 73, 90, 97, 116, 164, 168, 195, 214, 253, 260, 294, 330, 370], "permittivity_that_each_adds": [0.0, 0.0, 0.01, 0.01, 0.0, 0.01, 0.33, 0.12, 0.52, 0.07, 0.05, 0.45, 0.04, 0.09, 0.04], "other_optical_frequencies_cm-1": [43, 44, 54, 60, 66, 71, 81, 113, 116, 165, 165, 189, 256, 261, 287, 328, 370, 422], "highest_polar_longitudinal_frequency_cm-1": 373}, "ground_state": {"method": "r²SCAN+rVV10", "program": "dft", "energy_above_hull_meV_per_atom": 0, "magnetic_order": "none"}, "notes_on_the_results": {"notes": ["Light that passes straight through the layers has indices of 2.808 and 2.860, which differ by 0.052.", "For a field straight across the layers the static permittivity is 6.65. Of the 1.75 that the ions add to the mean permittivity, 0.52 comes from the vibration at 195 cm⁻¹ (kinetic energy 45% Al, 30% Ga and 26% Te), 0.45 from that at 260 cm⁻¹ (84% Al and 16% Te) and 0.33 from that at 164 cm⁻¹ (63% Ga and 37% Te). The polar vibrations' mean frequency, weighted by what each adds and taken over inverse squares, is 206 cm⁻¹. That leaves out those under 164 cm⁻¹, which together add only 0.04.", "The lowest optical vibration's kinetic energy is 76% Te and 16% Ga, and the highest one's 98% Al.", "The structure's symmetry forbids piezoelectricity."]}, "run_times": {"this_property": ["r²SCAN+rVV10 finite-difference Γ-point phonons with their ground state (12 atoms, 60 k-points): 1.8 min on 16 vCPUs (AMD EPYC).", "r²SCAN DFPT permittivity and Born charges with their ground state (12 atoms, 60 k-points, 160-point k-mesh for the density and further k-points of its own for the field's response): 18 min on 4 vCPUs (AMD EPYC 7R43).", "Together these used 1.7 vCPU-hours."]}}